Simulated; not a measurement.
{"formula": "ZnIn2O4", "space_group": "Fd-3m", "property": "point defect", "of": {"defect": "interstitial Zn"}, "method": {"name": "r²SCAN supercell at one k-point, searched from several starting structures in PBEsol, relaxed in VASP, given its energies by single points in our DFT code, corrected for its size, and set against HSE06's band edges", "program": "VASP 6.6.1 for the supercells' structures, with our DFT code for their energies, our DFT code for the band edges and the permittivity, and pydefect 0.10.1 for the correction", "known_error": "This sort of defect wasn't checked systematically, but donors' levels deeper than 0.1 eV were 0.4 eV from measured ones on average, and anion vacancies' 0.6 eV; formation energies were 0.5 eV off for Schottky and Frenkel pairs, nearly all in halides, and a like calculation of neutral oxygen vacancies was 0.8 eV off. All those tests but the oxygen vacancies' had VASP's energies for the supercells, and not our DFT code's. The cells weren't relaxed again in our DFT code, which would usually change the energies only slightly."}, "notes": ["Charges from +2 to 0 were calculated, in a supercell of 84 atoms whose images lie 10.9 Å apart. There, at one mean-value k-point, away from Γ, VASP relaxed seven defect structures with PBEsol, and then, with r²SCAN, the best at each charge that the defect held. A relaxation stops, often at its first step in the second functional, once it is predicted to gain under 4 meV more in the first or 8 meV in the second, and that gain is counted. One that runs out of steps may have up to 50 meV left. The size correction (after Kumagai and Oba) uses a static permittivity of 10.5.", "Only its likeliest places were calculated, so a lower one may have been missed. Only the nearest neighbours are listed, so longer bonds may be left out. HSE06 often makes so wide a gap too narrow, by a few tenths of an eV or, in the widest, by over 2 eV, so levels may lie further from one edge or both than is given, and one just inside the true gap may be missed. The edges' error also passes into the formation energies of charged states, and of those with a shallow or localised carrier.", "The remaining notes are on the crystal's structure and ground state.", "The gap of an oxide of Zn, Cd, In or tetravalent Sn in r²SCAN is often half the real one."], "caution": "Some of these results are doubtful; see the notes after them.", "values": {"host_band_gap_eV": 2.95, "stable_charges": [2, 1, 0], "further_charges_may_be_stable": true, "transition_levels": [{"charges": "+2/+1", "above_valence_band_eV": 2.84, "below_conduction_band_eV": 0.11, "kind": "shallow donor"}, {"charges": "+1/0", "above_valence_band_eV": 2.92, "below_conduction_band_eV": 0.03, "kind": "shallow donor"}], "formation_energy_with_fermi_level_at_valence_band_top_eV": {"+2": -4.22, "+1": -1.37, "0": 1.55}, "formation_energy_with_fermi_level_in_mid_gap_eV": -1.26, "growth_for_these_energies": {"favours_the_defect": "most", "chemical_potentials_from_elements_at_0_K_eV": {"Zn": -0.21}, "in_equilibrium_with": ["the phases into which the crystal would decompose, in its place", "solid In₂O₃ from the Materials Project", "solid ZnO from the Materials Project", "solid InO from Alexandria"]}, "opposite_growth": {"chemical_potentials_from_elements_at_0_K_eV": {"Zn": -2.17}, "in_equilibrium_with": ["the phases into which the crystal would decompose, in its place", "O₂ gas at 1000 K and 1 bar", "solid ZnO from the Materials Project"], "adds_to_formation_energy_eV": 1.96}}, "structure": {"origin_choice": 2, "cell": {"a": 8.925}, "sites": [["Zn", "8a", 0.125, 0.125, 0.125], ["In", "16d", 0.5, 0.5, 0.5], ["O", "32e", 0.256, 0.256, 0.256]], "relaxed_in": "r²SCAN", "starting_structure": "a calculated one from the Materials Project"}, "ground_state": {"method": "r²SCAN", "program": "our DFT code", "energy_above_hull_meV_per_atom": 33, "magnetic_order": "none"}, "notes_on_the_results": {"notes": ["Aligned by the mean electrostatic potential, HSE06's valence-band top lies 0.77 eV below r²SCAN's, and its conduction-band bottom 0.25 eV above r²SCAN's, whose gap is 1.93 eV with the supercell's settings. Unless it is said below, a deep level stays put while those edges move, so its depth changes by that edge's shift.", "The formation energies and levels are from single points in our DFT code with r²SCAN, at the same k-point, on the structures that VASP relaxed: the perfect cell's and the defect's at a charge of +2. The elements' energies are our DFT code's too, as the chemical potentials are. The structures, the spins, the orbitals that decide which states count and the band masses are VASP's. So are r²SCAN's own gap and band edges above.", "The level (+2/+1) is shallow: no deeper state of its electron was found by a search that began in PBEsol, and a hydrogen-like model with a calculated band mass of 0.22 free-electron masses binds it by roughly 0.11 eV. The level (+1/0) is shallow: no deeper state of its electron was found by a search that began in PBEsol, and a hydrogen-like model with a calculated band mass of 0.22 free-electron masses binds it by roughly 0.027 eV.", "At a charge of +2, it has 3 O at 1.92 to 2.08 Å, and one Zn atom has moved 1.5 Å away from it.", "These energies put the crystal 33 meV per atom above its competing phases of other formulas, so it is taken as level with them, which narrows the chemical potentials' range or fixes them. From its element at 0 K, whatever else that would form, it costs 0.21 eV less.", "No run was made at a negative charge, since the search stops where PBEsol shows no level of the defect's own for more electrons, so such a state isn't ruled out.", "O₂ is taken as no richer than at 1000 K and 1 bar, and all else is at 0 K. With the Fermi level less than 2.11 eV above the valence-band top its energy is below zero, so it would form until it had pushed the Fermi level back.", "The remaining notes are on the crystal's structure and ground state.", "Learned potentials relaxed some other structures of this formula and put them higher, and DFT didn't calculate them, so one may still be lower."]}, "run_times": {"this_property": ["Our DFT code, r²SCAN single point, 3 runs: from 4 s (14 atoms, 4×4×4 k-mesh) to 50 s (85 atoms, 1 k-point, charged cell) on 4 vCPUs (Intel Xeon), summing to 77 s.", "Our DFT code, HSE06 single point (14 atoms, 4×4×4 k-mesh): 18 s on 16 vCPUs (Intel Xeon).", "Our DFT code, r²SCAN single point with band energies (14 atoms, 5×5×5 k-mesh, bands at 4 k-points): 6 s on 4 vCPUs (Intel Xeon 6975P-C).", "Our DFT code, r²SCAN DFPT Γ-point phonons, permittivity and Born charges with their ground state (14 atoms, 5×5×5 k-mesh, further k-points of its own for the field's response): 2.7 min on 4 vCPUs (AMD EPYC).", "pydefect, finite-size charge corrections, 6 runs: 2 to 4 s each on 4 vCPUs, summing to 15 s.", "Its runs, timed or not, include those on the perfect crystal, and any on an element, but not those behind its hull of competing phases."]}}